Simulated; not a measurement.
{"formula": "SrIrO3", "space_group": "C2/c", "property": "optical response and colour of a metal", "method": {"name": "r²SCAN", "program": "dft", "known_error": "In our tests on 21 metals, its reflectance near 633 nm missed the measured one by 4 percentage points in the median, but by 19 to 28 in copper, TiN and AuAl₂, and in an earlier test by 38 in VN."}, "notes": ["The spectrum is that of independent particles, without local fields or spin–orbit coupling. The free electrons' damping isn't calculated, but taken as 0.1 eV. The transitions between bands are smeared by 0.1 eV, and their lifetimes, which would smooth peaks and dips, are left out.", "A reflectance is a flat surface's at normal incidence, and the colour is that of its mirror reflection in daylight. They and ε are means over polarisations. The film is free-standing and has that mean ε, and the sunlight is AM1.5G. The sphere is far smaller than the wavelength, and a value for a range is a mean over photon energy.", "These are the figures of the magnetic order that is given, and can change much with that order. The plasma energy and colour can be far off if the moments are false.", "The lowest plasmon is taken as the first energy at which ε₁ rises through zero with an ε₂ under 2, or under 5 if that zero is sharp. The strongest peak of energy loss can lie far higher.", "The remaining notes are on the crystal's structure and ground state.", "The crystal's structure is within 0.1 Å of space group R-3c.", "Without a U, r²SCAN can turn an insulating oxide or halide with moments into a metal.", "The magnetic orders were compared without spin–orbit coupling, which is strong on Ir, and can change which is lowest.", "r²SCAN can give a metal moments that are too large, or that the real one lacks, and can choose the wrong order."], "values": {"unscreened_plasma_energy_of_free_electrons_eV": 2.25, "least_unscreened_plasma_energy_over_polarisations_eV": 2.09, "polarisation_of_plasmon_and_onset": "in the direction in which the crystal conducts best", "lowest_plasmon_eV": 1.1, "interband_onset_eV": null, "width_of_clear_window_above_plasmon_eV": 0.0, "reflectance_percent": {"450 nm": 30, "550 nm": 31, "633 nm": 34, "650 nm": 34}, "permittivity_at_633_nm": {"ε1": 5.7, "ε2": 8.8}, "interband_ε2": {"0.5 eV": 22, "0.75 eV": 5.4, "1 eV": 1.9, "1.25 eV": 1.1, "1.5 eV": 3.3, "2 eV": 8.7, "3 eV": 5.1, "5 eV": 2.7}, "colour_CIELAB": {"L*": 63, "a*": 1, "b*": 3, "C*": 3}, "sunlight_absorbed_by_an_opaque_piece_percent": 66, "daylight_through_a_10_nm_film_percent": 48, "width_of_hyperbolic_range_eV": 0.0, "absorption_of_a_small_sphere_in_water_um2_per_um3": {"400 to 700 nm": 20, "700 to 1350 nm": 10}, "mean_interband_ε2_from_800_to_2500_nm": 4.7}, "structure": {"cell": {"a": 9.409, "b": 5.671, "c": 5.496, "beta": 123.1}, "sites": [["Sr", "4e", 0, 0.2486, 0.25], ["Ir", "4c", 0.25, 0.25, 0], ["O", "4e", 0, 0.6749, 0.25], ["O", "8f", 0.2112, 0.0327, 0.679]], "relaxed_in": "r²SCAN", "starting_structure": "a calculated one from the Open Quantum Materials Database"}, "ground_state": {"method": "r²SCAN", "program": "dft", "energy_above_hull_meV_per_atom": 57, "magnetic_order": "ferromagnetic"}, "notes_on_the_results": {"notes": ["The free electrons' plasma energy is 2.25 eV (2.4 at 54° from a, 2.3 along b and 2.1 at 20° from c). The plasmon is given for light polarised in the direction in which the crystal conducts best. With the transitions between bands, the lowest plasmon lies at 1.10 eV, where that polarisation's ε₁ rises through zero and ε₂, with the free electrons' part, is 1.4.", "Up to 8 eV, the mean ε₂ of the transitions between bands has local peaks of 8.7 at 2.0 eV and 4.8 at 6.6 eV. For light polarised in the direction in which the crystal conducts best, the ε₂ of the transitions between bands is already over 1 at 0.3 eV, the lowest energy that is looked at, so no onset is given. It is over 1 at the plasmon, so no clear window, in which it would stay under 1, opens there.", "Between 0.5 and 5 eV, a small sphere of it in water absorbs with its most prominent peak at 0.98 eV, where its cross-section for each volume is 40 μm² per μm³ and ε is −3.4 + 2.3i for the polarisation that absorbs most. The sphere's plasmon needs ε₁ near −3.5 and a small ε₂.", "The remaining notes are on the crystal's structure and ground state.", "The crystal lies 57 meV per atom above another structure of this formula, one built by analogy with a form of CaIrO₃, in space group Cmcm.", "Another structure of this formula, one from the Materials Project in space group C2/c, lies 21 meV per atom below the crystal.", "Spin–orbit coupling takes the ground state's largest spin moment from 0.47 to 0.17 μB."]}, "run_times": {"this_property": ["r²SCAN single point with independent-particle optics (10 atoms, 960 k-points, 240-point k-mesh for the optics, 106 bands, k·p interpolation between the k-points, spin-polarised): 92 s on 16 vCPUs (Intel Xeon)."]}}